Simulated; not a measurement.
{"material": "HfMo₂ on diamond(111)", "family": "contacts to diamond", "design": {"semiconductor": "diamond", "face": "(111)", "contact": "HfMo2", "termination": null}, "name": "HfMo₂ on diamond(111)", "semiconductor": "diamond", "semiconductor_face": "(111)", "contact": "HfMo2", "contact_structure": "relaxed from COD 1522747", "contact_space_group": "Fd-3m", "spin": "none, so any magnetic order is left out", "terminating_element": null, "segregated_element": null, "method": "Periodic cells of alternating semiconductor and contact, each with two interfaces and its own orientation of the contact, which takes the strain. The learned potential PET-MAD chose each cell's endings and arrangement. Our DFT code then relaxed all but the semiconductor's middle in r²SCAN (PAW, 480 eV). A barrier joins r²SCAN's Fermi level to the bulk's HSE06 band edges through the electrostatic potential in that middle, with spin–orbit coupling in the valence edge. It and the interface energy are means of the cell's two interfaces. The interface energy is against the bulk semiconductor and the strained contact, whose strain energy is the learned potential's, at the chemical potentials given, which are in the middle of any range that is left free, and against the pure element for any added atoms. That with no reservoir has each cell at the potentials that favour it least, of those that the two crystals allow. A relaxation has settled once its forces are under 0.12 eV/Å and the next step promises under 0.03 eV, or once they are under 0.35 eV/Å and two steps have gained under 0.03 eV.", "check_against_measurements": {"summary": "This method failed its comparison with measurements on such contacts. Against published hole barriers of 38 contacts on bare or terminated diamond, it was 0.62 eV off (root mean square), and 0.31 eV too high on average. The difference between two contacts or terminations was 0.66 eV off, which ties with the 0.67 eV of predicting none. Compounds and interface energies are unchecked. That comparison came before terminated faces were made to keep their order, and a rerun of most of those cases was no better. The calculated gap is 5.30 eV, against a measured 5.47 (as quoted by Baumann and Nemanich, Journal of Applied Physics 83, 2072, 1998). So these values are this method's, and aren't known to be a real contact's.", "properties": {}}, "notes": ["every interface is clean and at 0 K; the search lets the outer 3 to 4 Å of each crystal mix, which for a reactive metal can take up most or all of the contact, as that may be only 11 Å thick", "the search is short and can miss the lowest arrangement, and the barriers have no image lowering or band bending", "the k-mesh is shifted to leave out the zone's centre, so states at a band's very edge aren't sampled; a negative barrier means that the Fermi level lies in the band, and its size is rough", "VASP supplied the band edges' small steps from the k-mesh to the true extrema, and the spin–orbit shift"], "electron_barrier_eV": 4.2, "hole_barrier_eV": 1.1, "hse06_band_gap_eV": 5.3, "interface_energy_J_per_m2": 2.92, "interface_energy_with_no_reservoir_J_per_m2": 3.0, "values_are": "means over the cells", "cells_without_a_result": 0, "barrier_standard_error_eV": 0.09, "barrier_standard_error_is": "from these cells' scatter", "chemical_potentials_against_the_elements_eV": {"C": 0.0, "Hf": -0.25, "Mo": -0.13}, "cells": [{"contact_face": "(311)", "contact_strains_percent": [-1.5, -5.7], "area_angstrom2": 43.9, "formula": "C146Hf12Mo23", "electron_barrier_eV": 4.18, "hole_barrier_eV": 1.11, "interface_energy_J_per_m2": 2.95, "rough_electron_barriers_at_the_semiconductors_upper_and_lower_faces_from_the_field_in_its_middle_eV": [3.93, 4.43], "k_mesh": [6, 4, 1], "largest_force_eV_per_angstrom": 0.257, "relaxation_settled": true, "thickest_mixed_layer_angstrom": 0.0, "contact_atoms": 35, "contact_atoms_over_3.6_angstrom_from_the_semiconductors": 22, "structure_from_the_learned_potential": {"lattice_angstrom": [[-5.035, 0.0, 0.0], [2.518, -8.722, 0.0], [2.51, -1.421, 32.78]], "species": ["Hf", "Mo", "Mo", "Mo", "Hf", "Mo", "Hf", "Mo", "Mo", "Mo", "Hf", "C", "C", "C", "C", "C", "C", "C", "C", "C", "C", "C", "C", "C", "C", "C", "C", "C", "C", "C", "C", "C", "C", "C", "C", "C", "C", "C", "C", "C", "C", "C", "C", "C", "C", "C", "C", "C", "C", "C", "C", "C", "C", "C", "C", "C", "C", "C", "C", "C", "C", "C", "C", "C", "C", "C", "C", "C", "C", "C", "C", "C", "C", "C", "C", "C", "C", "C", "C", "C", "C", "C", "C", "C", "C", "C", "C", "C", "C", "C", "C", "C", "C", "C", "C", "C", "C", "C", "C", "C", "C", "C", "C", "C", "C", "C", "C", "C", "C", "C", "C", "C", "C", "C", "C", "C", "C", "C", "C", "C", "C", "C", "C", "C", "C", "C", "C", "C", "C", "C", "C", "C", "C", "C", "C", "C", "C", "C", "C", "C", "C", "C", "C", "C", "C", "C", "C", "C", "C", "C", "C", "C", "C", "C", "C", "C", "C", "Mo", "Mo", "Mo", "Hf", "Hf", "Mo", "Hf", "Mo", "Mo", "Mo", "Hf", "Mo", "Hf", "Mo", "Mo", "Mo", "Hf", "Mo", "Hf", "Mo", "Mo", "Mo", "Hf", "Mo"], "cartesian_positions_angstrom": [[0.002, -2.263, -13.334], [-2.517, -3.86, -12.993], [-1.259, -8.166, -12.968], [1.26, -8.166, -12.963], [0.002, -5.433, -12.553], [-2.519, -1.476, -12.026], [-2.52, -6.157, -10.765], [-1.217, -3.472, -10.599], [-3.82, -3.469, -10.599], [-0.003, -7.816, -10.515], [-0.003, -0.656, -10.47], [0.003, -5.575, -10.142], [-2.516, -1.519, -9.972], [-0.001, -5.764, -8.553], [1.265, -8.017, -8.525], [-1.255, -8.015, -8.52], [-2.52, -5.804, -8.479], [-2.515, -1.474, -8.455], [-1.274, -3.625, -8.445], [-3.778, -3.625, -8.445], [0.002, -1.481, -8.396], [0.007, -7.261, -8.062], [-2.513, -7.266, -8.032], [-1.264, -5.085, -7.987], [1.263, -5.079, -7.993], [-3.778, -0.734, -7.956], [-1.251, -0.736, -7.958], [-0.007, -2.911, -7.94], [-2.525, -2.911, -7.934], [0.005, -7.259, -6.45], [-1.246, -5.088, -6.426], [1.254, -5.09, -6.426], [-2.513, -7.273, -6.447], [-2.515, -2.903, -6.396], [-3.774, -0.723, -6.405], [-0.001, -2.914, -6.394], [-1.258, -0.729, -6.406], [1.261, -6.542, -5.936], [-1.258, -6.546, -5.932], [-2.517, -4.369, -5.914], [-2.52, -8.718, -5.918], [0.001, -4.363, -5.911], [-2.516, 0.008, -5.922], [-3.782, -2.177, -5.892], [-1.259, -2.179, -5.899], [-2.519, -4.354, -4.366], [-0.0, -4.357, -4.369], [1.26, -6.539, -4.376], [-2.522, -8.72, -4.37], [-3.778, -2.18, -4.362], [-1.258, -6.54, -4.377], [0.004, -8.714, -4.37], [-1.261, -2.182, -4.371], [-0.005, -1.454, -3.861], [1.258, -7.989, -3.861], [0.001, -5.815, -3.861], [-2.518, -1.452, -3.853], [-1.256, -7.996, -3.86], [-2.514, -5.811, -3.853], [-3.774, -3.632, -3.854], [-1.262, -3.63, -3.86], [0.0, -1.454, -2.313], [1.259, -7.995, -2.313], [0.0, -5.814, -2.313], [-2.518, -1.454, -2.313], [-1.259, -7.995, -2.313], [-2.518, -5.814, -2.313], [-3.777, -3.634, -2.313], [-1.259, -3.634, -2.313], [-3.777, -0.727, -1.799], [-2.518, -7.268, -1.799], [1.259, -5.088, -1.799], [-1.259, -0.727, -1.799], [0.0, -7.268, -1.799], [-1.259, -5.088, -1.799], [-2.518, -2.907, -1.799], [0.0, -2.907, -1.799], [-3.777, -0.727, -0.257], [-2.518, -7.268, -0.257], [1.259, -5.088, -0.257], [-1.259, -0.727, -0.257], [0.0, -7.268, -0.257], [-1.259, -5.088, -0.257], [-2.518, -2.907, -0.257], [0.0, -2.907, -0.257], [-2.518, 0.0, 0.257], [-1.259, -6.541, 0.257], [-2.518, -4.361, 0.257], [0.0, 0.0, 0.257], [1.259, -6.541, 0.257], [0.0, -4.361, 0.257], [-1.259, -2.18, 0.257], [-3.777, -2.18, 0.257], [-2.518, 0.0, 1.799], [-1.259, -6.541, 1.799], [-2.518, -4.361, 1.799], [0.0, 0.0, 1.799], [1.259, -6.541, 1.799], [0.0, -4.361, 1.799], [-1.259, -2.18, 1.799], [-3.777, -2.18, 1.799], [1.259, -7.995, 2.313], [0.0, -5.814, 2.313], [-1.259, -3.634, 2.313], [-1.259, -7.995, 2.313], [-2.518, -5.814, 2.313], [-3.777, -3.634, 2.313], [0.0, -1.454, 2.313], [-2.518, -1.454, 2.313], [1.257, -8.001, 3.848], [-0.004, -5.82, 3.857], [-1.261, -3.64, 3.857], [-1.254, -8.0, 3.848], [-2.519, -5.822, 3.85], [-3.769, -3.638, 3.853], [0.002, -1.443, 3.858], [-2.519, -1.447, 3.859], [0.0, -7.273, 4.359], [-2.514, -7.278, 4.365], [0.002, -2.902, 4.372], [-3.775, -0.723, 4.367], [-2.518, -2.899, 4.362], [1.257, -5.096, 4.361], [-1.259, -5.091, 4.362], [-1.259, -0.73, 4.373], [0.006, -7.275, 5.9], [-2.517, -7.276, 5.906], [-1.258, -5.092, 5.898], [1.257, -5.087, 5.901], [-2.514, -2.903, 5.906], [0.002, -2.911, 5.921], [-3.784, -0.726, 5.93], [-1.252, -0.726, 5.936], [-1.255, -6.55, 6.391], [1.259, -6.547, 6.397], [-2.517, -4.359, 6.392], [-3.784, -2.182, 6.414], [-1.253, -2.185, 6.417], [0.002, -4.362, 6.419], [-5.038, 0.007, 6.449], [-0.002, -8.726, 6.439], [-1.25, -6.538, 7.932], [1.263, -6.542, 7.937], [-2.528, -4.358, 7.956], [-3.771, -2.195, 7.981], [-1.26, -2.192, 7.983], [-0.009, -4.37, 8.017], [-2.511, -0.005, 8.037], [-2.512, -8.698, 8.048], [-2.511, -5.836, 8.375], [0.007, -5.834, 8.434], [-3.78, -3.641, 8.479], [-1.272, -3.641, 8.478], [-2.517, -1.478, 8.5], [0.003, -1.453, 8.511], [1.248, -7.964, 8.525], [-1.236, -7.96, 8.525], [-1.271, -2.314, 10.316], [-3.767, -2.317, 10.318], [0.006, -6.843, 10.349], [-2.515, -4.923, 10.36], [-2.511, -8.31, 10.573], [0.004, -4.346, 11.688], [-2.514, -0.416, 12.459], [0.002, -1.982, 12.728], [1.257, -6.37, 12.724], [-1.245, -6.368, 12.724], [-2.514, -3.547, 13.083], [-2.514, -8.347, 13.883], [0.002, -4.395, 14.828], [-2.516, -5.987, 15.091], [-3.775, -1.608, 15.102], [-1.255, -1.608, 15.102], [0.002, -7.568, 15.393], [-2.516, -3.622, 16.266], [-2.518, -8.377, 17.168], [-2.52, -1.246, 17.448], [-1.263, -5.641, 17.449], [1.262, -5.64, 17.45], [0.0, -2.85, 17.695], [-0.004, -7.62, 18.687]]}, "structure_relaxed_in_r2scan": {"lattice_angstrom": [[-5.035, 0.0, 0.0], [2.518, -8.722, 0.0], [2.51, -1.63, 32.817]], "species": ["Hf", "Mo", "Mo", "Mo", "Hf", "Mo", "Hf", "Mo", "Mo", "Mo", "Hf", "C", "C", "C", "C", "C", "C", "C", "C", "C", "C", "C", "C", "C", "C", "C", "C", "C", "C", "C", "C", "C", "C", "C", "C", "C", "C", "C", "C", "C", "C", "C", "C", "C", "C", "C", "C", "C", "C", "C", "C", "C", "C", "C", "C", "C", "C", "C", "C", "C", "C", "C", "C", "C", "C", "C", "C", "C", "C", "C", "C", "C", "C", "C", "C", "C", "C", "C", "C", "C", "C", "C", "C", "C", "C", "C", "C", "C", "C", "C", "C", "C", "C", "C", "C", "C", "C", "C", "C", "C", "C", "C", "C", "C", "C", "C", "C", "C", "C", "C", "C", "C", "C", "C", "C", "C", "C", "C", "C", "C", "C", "C", "C", "C", "C", "C", "C", "C", "C", "C", "C", "C", "C", "C", "C", "C", "C", "C", "C", "C", "C", "C", "C", "C", "C", "C", "C", "C", "C", "C", "C", "C", "C", "C", "C", "C", "C", "Mo", "Mo", "Mo", "Hf", "Hf", "Mo", "Hf", "Mo", "Mo", "Mo", "Hf", "Mo", "Hf", "Mo", "Mo", "Mo", "Hf", "Mo", "Hf", "Mo", "Mo", "Mo", "Hf", "Mo"], "cartesian_positions_angstrom": [[-0.004, -2.012, -13.282], [-2.523, -3.598, -12.959], [-1.254, -7.915, -12.935], [1.251, -7.916, -12.943], [-0.001, -5.187, -12.582], [-2.523, -1.237, -11.953], [-2.52, -5.878, -10.785], [-1.18, -3.307, -10.589], [-3.851, -3.31, -10.587], [-0.01, -7.511, -10.444], [-0.017, -0.43, -10.416], [0.002, -5.372, -10.185], [-2.518, -1.501, -9.967], [-0.002, -5.73, -8.569], [1.264, -8.005, -8.506], [-1.267, -8.007, -8.507], [-2.519, -5.815, -8.499], [-2.518, -1.469, -8.464], [-1.276, -3.63, -8.441], [-3.759, -3.63, -8.439], [-0.0, -1.497, -8.441], [-0.002, -7.265, -8.056], [-2.519, -7.262, -8.012], [-1.275, -5.079, -7.997], [1.273, -5.079, -7.998], [-3.778, -0.74, -7.976], [-1.258, -0.74, -7.976], [0.0, -2.927, -7.952], [-2.517, -2.915, -7.931], [-0.001, -7.256, -6.445], [-1.254, -5.096, -6.432], [1.255, -5.096, -6.434], [-2.519, -7.275, -6.435], [-2.517, -2.906, -6.396], [-3.778, -0.721, -6.418], [0.001, -2.916, -6.4], [-1.258, -0.722, -6.417], [1.258, -6.544, -5.925], [-1.262, -6.545, -5.925], [-2.518, -4.369, -5.917], [-2.518, -8.718, -5.911], [0.0, -4.37, -5.912], [-2.518, 0.009, -5.924], [-3.777, -2.178, -5.904], [-1.257, -2.179, -5.906], [-2.517, -4.361, -4.372], [-0.0, -4.362, -4.37], [1.257, -6.544, -4.37], [-2.517, -8.727, -4.365], [-3.778, -2.18, -4.368], [-1.258, -6.543, -4.37], [0.001, -8.721, -4.369], [-1.258, -2.179, -4.369], [0.0, -1.458, -3.851], [1.26, -7.996, -3.859], [-0.0, -5.813, -3.857], [-2.518, -1.457, -3.853], [-1.258, -7.996, -3.859], [-2.518, -5.812, -3.859], [-3.776, -3.634, -3.855], [-1.26, -3.633, -3.855], [0.0, -1.454, -2.313], [1.259, -7.995, -2.313], [0.0, -5.814, -2.313], [-2.518, -1.454, -2.313], [-1.259, -7.995, -2.313], [-2.518, -5.814, -2.313], [-3.777, -3.634, -2.313], [-1.259, -3.634, -2.313], [-3.777, -0.727, -1.799], [-2.518, -7.268, -1.799], [1.259, -5.088, -1.799], [-1.259, -0.727, -1.799], [0.0, -7.268, -1.799], [-1.259, -5.088, -1.799], [-2.518, -2.907, -1.799], [0.0, -2.907, -1.799], [-3.777, -0.727, -0.257], [-2.518, -7.268, -0.257], [1.259, -5.088, -0.257], [-1.259, -0.727, -0.257], [0.0, -7.268, -0.257], [-1.259, -5.088, -0.257], [-2.518, -2.907, -0.257], [0.0, -2.907, -0.257], [-2.518, 0.0, 0.257], [-1.259, -6.541, 0.257], [-2.518, -4.361, 0.257], [0.0, 0.0, 0.257], [1.259, -6.541, 0.257], [0.0, -4.361, 0.257], [-1.259, -2.18, 0.257], [-3.777, -2.18, 0.257], [-2.518, 0.0, 1.799], [-1.259, -6.541, 1.799], [-2.518, -4.361, 1.799], [0.0, 0.0, 1.799], [1.259, -6.541, 1.799], [0.0, -4.361, 1.799], [-1.259, -2.18, 1.799], [-3.777, -2.18, 1.799], [1.259, -7.995, 2.313], [0.0, -5.814, 2.313], [-1.259, -3.634, 2.313], [-1.259, -7.995, 2.313], [-2.518, -5.814, 2.313], [-3.777, -3.634, 2.313], [0.0, -1.454, 2.313], [-2.518, -1.454, 2.313], [1.26, -7.996, 3.852], [-0.001, -5.817, 3.855], [-1.259, -3.634, 3.856], [-1.26, -7.996, 3.852], [-2.518, -5.815, 3.856], [-3.776, -3.633, 3.856], [0.001, -1.452, 3.861], [-2.517, -1.45, 3.86], [-0.0, -7.276, 4.362], [-2.518, -7.273, 4.364], [-0.0, -2.907, 4.367], [-3.778, -0.723, 4.373], [-2.517, -2.903, 4.365], [1.256, -5.086, 4.365], [-1.257, -5.087, 4.366], [-1.256, -0.723, 4.374], [-0.0, -7.277, 5.903], [-2.517, -7.27, 5.911], [-1.254, -5.087, 5.911], [1.255, -5.087, 5.911], [-2.517, -2.904, 5.914], [-0.0, -2.908, 5.919], [-3.778, -0.723, 5.932], [-1.257, -0.723, 5.933], [-1.253, -6.547, 6.396], [1.252, -6.547, 6.395], [-2.518, -4.358, 6.406], [-3.78, -2.177, 6.418], [-1.256, -2.177, 6.419], [0.0, -4.36, 6.429], [-5.036, 0.007, 6.449], [0.0, -8.728, 6.441], [-1.253, -6.541, 7.947], [1.254, -6.54, 7.947], [-2.518, -4.363, 7.966], [-3.77, -2.188, 7.986], [-1.265, -2.189, 7.986], [-0.001, -4.362, 8.029], [-2.518, -0.002, 8.037], [-2.517, -8.705, 8.055], [-2.518, -5.851, 8.384], [-0.0, -5.817, 8.437], [-3.776, -3.636, 8.48], [-1.261, -3.636, 8.481], [-2.518, -1.47, 8.494], [0.0, -1.453, 8.523], [1.236, -7.966, 8.518], [-1.236, -7.966, 8.52], [-1.272, -2.271, 10.372], [-3.765, -2.273, 10.368], [0.013, -6.934, 10.352], [-2.517, -4.892, 10.32], [-2.514, -8.273, 10.585], [-0.0, -4.35, 11.613], [-2.515, -0.408, 12.498], [0.002, -1.97, 12.727], [1.26, -6.353, 12.728], [-1.263, -6.361, 12.719], [-2.517, -3.545, 13.07], [-2.523, -8.331, 13.928], [-0.006, -4.389, 14.82], [-2.518, -5.966, 15.119], [-3.79, -1.605, 15.112], [-1.263, -1.606, 15.116], [-0.004, -7.558, 15.42], [-2.529, -3.606, 16.291], [-2.523, -8.373, 17.221], [-2.529, -1.231, 17.465], [-1.265, -5.612, 17.493], [1.253, -5.608, 17.495], [-0.011, -2.826, 17.76], [-0.006, -7.606, 18.696]]}}, {"contact_face": "(111)", "contact_strains_percent": [-5.7, -5.7], "area_angstrom2": 22.0, "formula": "C72Hf8Mo13", "electron_barrier_eV": 4.19, "hole_barrier_eV": 1.11, "interface_energy_J_per_m2": 2.58, "k_mesh": [6, 6, 1], "largest_force_eV_per_angstrom": 0.257, "relaxation_settled": true, "thickest_mixed_layer_angstrom": 0.0, "contact_atoms": 21, "contact_atoms_over_3.6_angstrom_from_the_semiconductors": 15, "structure_from_the_learned_potential": {"lattice_angstrom": [[5.035, 0.0, 0.0], [-2.518, 4.361, 0.0], [1.252, 0.722, 34.846]], "species": ["Mo", "Mo", "Mo", "Hf", "Mo", "Hf", "C", "C", "C", "C", "C", "C", "C", "C", "C", "C", "C", "C", "C", "C", "C", "C", "C", "C", "C", "C", "C", "C", "C", "C", "C", "C", "C", "C", "C", "C", "C", "C", "C", "C", "C", "C", "C", "C", "C", "C", "C", "C", "C", "C", "C", "C", "C", "C", "C", "C", "C", "C", "C", "C", "C", "C", "C", "C", "C", "C", "C", "C", "C", "C", "C", "C", "C", "C", "C", "C", "C", "C", "Hf", "Mo", "Hf", "Mo", "Mo", "Mo", "Hf", "Mo", "Hf", "Mo", "Mo", "Mo", "Hf", "Mo", "Hf"], "cartesian_positions_angstrom": [[3.77, 0.731, -12.834], [2.52, 2.894, -12.834], [1.272, 0.73, -12.834], [0.006, 2.906, -11.201], [2.522, 1.45, -10.322], [2.521, 4.356, -10.217], [0.001, 2.908, -8.507], [2.521, 2.879, -8.47], [1.284, 0.738, -8.467], [3.76, 0.742, -8.468], [-1.239, 3.62, -8.001], [1.244, 3.623, -8.004], [0.006, 1.478, -8.0], [2.522, 1.452, -7.96], [-1.256, 3.636, -6.42], [1.26, 3.635, -6.422], [0.002, 1.456, -6.421], [2.519, 1.458, -6.393], [2.521, 4.365, -5.913], [0.003, 4.363, -5.909], [-1.254, 2.182, -5.91], [1.257, 2.182, -5.909], [2.519, 4.363, -4.37], [0.001, 4.357, -4.366], [-1.254, 2.185, -4.364], [1.259, 2.184, -4.365], [1.257, 0.727, -3.856], [0.003, 2.907, -3.844], [3.78, 0.727, -3.857], [2.52, 2.913, -3.857], [1.259, 0.727, -2.313], [0.0, 2.907, -2.313], [3.777, 0.727, -2.313], [2.518, 2.907, -2.313], [2.518, 1.454, -1.799], [1.259, 3.634, -1.799], [0.0, 1.454, -1.799], [-1.259, 3.634, -1.799], [2.518, 1.454, -0.257], [1.259, 3.634, -0.257], [0.0, 1.454, -0.257], [-1.259, 3.634, -0.257], [-1.259, 2.18, 0.257], [-2.518, 4.361, 0.257], [1.259, 2.18, 0.257], [0.0, 4.361, 0.257], [-1.259, 2.18, 1.799], [-2.518, 4.361, 1.799], [1.259, 2.18, 1.799], [0.0, 4.361, 1.799], [0.0, 2.907, 2.313], [1.259, 0.727, 2.313], [2.518, 2.907, 2.313], [3.777, 0.727, 2.313], [0.003, 2.908, 3.859], [1.26, 0.725, 3.85], [2.518, 2.91, 3.857], [3.778, 0.726, 3.852], [2.518, 1.454, 4.366], [0.003, 1.453, 4.368], [1.26, 3.637, 4.367], [-1.257, 3.636, 4.368], [2.514, 1.454, 5.91], [0.003, 1.456, 5.91], [-1.258, 3.64, 5.91], [1.26, 3.635, 5.914], [3.775, 2.179, 6.399], [1.259, 2.179, 6.417], [0.001, 4.36, 6.419], [-2.516, 4.363, 6.423], [-1.257, 2.185, 7.968], [1.26, 2.16, 7.997], [2.501, 0.014, 7.999], [0.014, 0.011, 8.004], [2.538, 2.895, 8.465], [3.775, 0.757, 8.465], [-0.019, 2.898, 8.463], [1.258, 0.726, 8.494], [1.257, 3.634, 10.221], [-1.256, 2.182, 10.322], [1.26, 0.728, 11.207], [-0.012, 2.901, 12.833], [3.774, 0.738, 12.834], [2.527, 2.901, 12.834], [1.258, 0.728, 14.573], [1.257, 3.633, 15.156], [-1.262, 2.179, 15.706], [-0.003, -0.003, 17.422], [1.255, 2.177, 17.424], [2.515, -0.004, 17.424], [-1.263, 2.178, 19.141], [1.256, 0.722, 19.689], [1.256, 3.63, 20.276]]}, "structure_relaxed_in_r2scan": {"lattice_angstrom": [[5.035, 0.0, 0.0], [-2.518, 4.361, 0.0], [1.264, 0.724, 34.928]], "species": ["Mo", "Mo", "Mo", "Hf", "Mo", "Hf", "C", "C", "C", "C", "C", "C", "C", "C", "C", "C", "C", "C", "C", "C", "C", "C", "C", "C", "C", "C", "C", "C", "C", "C", "C", "C", "C", "C", "C", "C", "C", "C", "C", "C", "C", "C", "C", "C", "C", "C", "C", "C", "C", "C", "C", "C", "C", "C", "C", "C", "C", "C", "C", "C", "C", "C", "C", "C", "C", "C", "C", "C", "C", "C", "C", "C", "C", "C", "C", "C", "C", "C", "Hf", "Mo", "Hf", "Mo", "Mo", "Mo", "Hf", "Mo", "Hf", "Mo", "Mo", "Mo", "Hf", "Mo", "Hf"], "cartesian_positions_angstrom": [[3.766, 0.734, -12.828], [2.511, 2.903, -12.835], [1.26, 0.736, -12.836], [-0.008, 2.912, -11.195], [2.525, 1.45, -10.406], [2.517, 4.362, -10.186], [0.003, 2.903, -8.523], [2.522, 2.884, -8.47], [1.277, 0.739, -8.466], [3.76, 0.738, -8.467], [-1.236, 3.622, -8.006], [1.243, 3.62, -8.005], [-0.0, 1.475, -8.001], [2.519, 1.454, -7.962], [-1.258, 3.634, -6.429], [1.262, 3.632, -6.426], [0.001, 1.456, -6.425], [2.52, 1.454, -6.406], [2.52, 4.363, -5.922], [0.002, 4.357, -5.913], [-1.256, 2.182, -5.909], [1.258, 2.18, -5.91], [2.524, 4.361, -4.373], [0.005, 4.362, -4.364], [-1.253, 2.18, -4.36], [1.264, 2.179, -4.361], [1.262, 0.726, -3.853], [0.006, 2.907, -3.856], [3.785, 0.726, -3.855], [2.522, 2.909, -3.858], [1.259, 0.727, -2.313], [0.0, 2.907, -2.313], [3.777, 0.727, -2.313], [2.518, 2.907, -2.313], [2.518, 1.454, -1.799], [1.259, 3.634, -1.799], [0.0, 1.454, -1.799], [-1.259, 3.634, -1.799], [2.518, 1.454, -0.257], [1.259, 3.634, -0.257], [0.0, 1.454, -0.257], [-1.259, 3.634, -0.257], [-1.259, 2.18, 0.257], [-2.518, 4.361, 0.257], [1.259, 2.18, 0.257], [0.0, 4.361, 0.257], [-1.259, 2.18, 1.799], [-2.518, 4.361, 1.799], [1.259, 2.18, 1.799], [0.0, 4.361, 1.799], [0.0, 2.907, 2.313], [1.259, 0.727, 2.313], [2.518, 2.907, 2.313], [3.777, 0.727, 2.313], [0.002, 2.907, 3.855], [1.259, 0.724, 3.856], [2.519, 2.905, 3.855], [3.777, 0.722, 3.856], [2.517, 1.452, 4.363], [0.0, 1.452, 4.367], [1.262, 3.63, 4.373], [-1.258, 3.631, 4.366], [2.519, 1.453, 5.911], [0.004, 1.45, 5.917], [-1.257, 3.634, 5.915], [1.257, 3.632, 5.923], [3.779, 2.179, 6.408], [1.262, 2.179, 6.43], [0.0, 4.363, 6.43], [-2.518, 4.357, 6.432], [-1.255, 2.182, 7.963], [1.261, 2.156, 8.007], [2.502, 0.01, 8.006], [0.019, 0.012, 8.009], [2.538, 2.896, 8.468], [3.776, 0.752, 8.469], [-0.017, 2.897, 8.469], [1.262, 0.724, 8.524], [1.263, 3.633, 10.187], [-1.263, 2.184, 10.408], [1.27, 0.722, 11.196], [0.002, 2.898, 12.837], [3.787, 0.731, 12.837], [2.532, 2.9, 12.829], [1.264, 0.725, 14.577], [1.269, 3.629, 15.167], [-1.25, 2.176, 15.734], [0.004, -0.002, 17.465], [1.263, 2.179, 17.465], [2.522, -0.002, 17.465], [-1.259, 2.181, 19.195], [1.257, 0.729, 19.763], [1.263, 3.633, 20.352]]}}, {"contact_face": "(311)", "contact_strains_percent": [-1.5, -5.7], "area_angstrom2": 43.9, "formula": "C144Hf12Mo23", "electron_barrier_eV": 4.0, "hole_barrier_eV": 1.3, "interface_energy_J_per_m2": 3.33, "k_mesh": [6, 4, 1], "largest_force_eV_per_angstrom": 0.305, "relaxation_settled": true, "thickest_mixed_layer_angstrom": 0.0, "contact_atoms": 35, "contact_atoms_over_3.6_angstrom_from_the_semiconductors": 23, "structure_from_the_learned_potential": {"lattice_angstrom": [[-5.035, 0.0, 0.0], [2.518, -8.722, 0.0], [-1.273, -1.457, 32.606]], "species": ["Hf", "Mo", "Mo", "Mo", "Hf", "Mo", "Hf", "Mo", "Hf", "Mo", "Mo", "C", "C", "C", "C", "C", "C", "C", "C", "C", "C", "C", "C", "C", "C", "C", "C", "C", "C", "C", "C", "C", "C", "C", "C", "C", "C", "C", "C", "C", "C", "C", "C", "C", "C", "C", "C", "C", "C", "C", "C", "C", "C", "C", "C", "C", "C", "C", "C", "C", "C", "C", "C", "C", "C", "C", "C", "C", "C", "C", "C", "C", "C", "C", "C", "C", "C", "C", "C", "C", "C", "C", "C", "C", "C", "C", "C", "C", "C", "C", "C", "C", "C", "C", "C", "C", "C", "C", "C", "C", "C", "C", "C", "C", "C", "C", "C", "C", "C", "C", "C", "C", "C", "C", "C", "C", "C", "C", "C", "C", "C", "C", "C", "C", "C", "C", "C", "C", "C", "C", "C", "C", "C", "C", "C", "C", "C", "C", "C", "C", "C", "C", "C", "C", "C", "C", "C", "C", "C", "C", "C", "C", "C", "C", "C", "Mo", "Mo", "Hf", "Mo", "Hf", "Mo", "Hf", "Mo", "Mo", "Mo", "Hf", "Mo", "Hf", "Mo", "Mo", "Mo", "Hf", "Mo", "Hf", "Mo", "Mo", "Mo", "Hf", "Mo"], "cartesian_positions_angstrom": [[-2.51, -1.753, -13.123], [-1.243, -4.572, -12.76], [1.263, -4.574, -12.762], [0.006, -0.196, -12.763], [0.008, -7.327, -12.434], [0.004, -2.498, -11.734], [-2.511, -6.635, -10.604], [0.015, -4.771, -10.359], [-2.512, -3.278, -10.352], [-3.763, -0.584, -10.318], [-1.265, -0.58, -10.317], [-2.517, -1.456, -8.506], [0.002, -1.44, -8.499], [1.266, -7.991, -8.501], [-1.264, -7.986, -8.506], [-3.803, -3.676, -8.473], [-1.231, -3.673, -8.473], [-2.515, -5.804, -8.434], [0.008, -5.806, -8.448], [0.003, -7.261, -8.034], [0.001, -2.904, -8.019], [-2.518, -2.928, -8.005], [-2.518, -7.272, -8.008], [-1.248, -0.72, -7.988], [-3.782, -0.714, -7.99], [1.26, -5.103, -7.933], [-1.248, -5.102, -7.94], [0.004, -7.269, -6.431], [0.006, -2.896, -6.438], [-2.521, -2.908, -6.425], [-2.513, -7.261, -6.426], [-1.254, -0.717, -6.421], [-3.771, -0.716, -6.421], [-1.255, -5.087, -6.394], [1.263, -5.084, -6.389], [-1.256, -2.176, -5.926], [-1.255, -6.543, -5.908], [-3.776, -2.171, -5.919], [0.005, -8.717, -5.917], [-2.511, -4.353, -5.896], [0.0, 0.01, -5.914], [1.264, -6.545, -5.909], [0.004, -4.351, -5.896], [-1.257, -6.542, -4.36], [-1.253, -2.177, -4.372], [-2.517, -4.354, -4.354], [0.004, -4.357, -4.356], [0.005, 0.009, -4.365], [1.26, -6.54, -4.362], [-3.765, -2.173, -4.368], [0.007, -8.716, -4.365], [0.008, -1.444, -3.862], [1.266, -7.99, -3.85], [0.003, -5.815, -3.856], [-2.506, -1.45, -3.85], [-1.256, -7.994, -3.85], [-2.519, -5.814, -3.851], [-3.776, -3.625, -3.847], [-1.254, -3.628, -3.853], [0.0, -1.454, -2.313], [1.259, -7.995, -2.313], [0.0, -5.814, -2.313], [-2.518, -1.454, -2.313], [-1.259, -7.995, -2.313], [-2.518, -5.814, -2.313], [-3.777, -3.634, -2.313], [-1.259, -3.634, -2.313], [-3.777, -0.727, -1.799], [-2.518, -7.268, -1.799], [1.259, -5.088, -1.799], [-1.259, -0.727, -1.799], [0.0, -7.268, -1.799], [-1.259, -5.088, -1.799], [-2.518, -2.907, -1.799], [0.0, -2.907, -1.799], [-3.777, -0.727, -0.257], [-2.518, -7.268, -0.257], [1.259, -5.088, -0.257], [-1.259, -0.727, -0.257], [0.0, -7.268, -0.257], [-1.259, -5.088, -0.257], [-2.518, -2.907, -0.257], [0.0, -2.907, -0.257], [-2.518, 0.0, 0.257], [-1.259, -6.541, 0.257], [-2.518, -4.361, 0.257], [0.0, 0.0, 0.257], [1.259, -6.541, 0.257], [0.0, -4.361, 0.257], [-1.259, -2.18, 0.257], [-3.777, -2.18, 0.257], [-2.518, 0.0, 1.799], [-1.259, -6.541, 1.799], [-2.518, -4.361, 1.799], [0.0, 0.0, 1.799], [1.259, -6.541, 1.799], [0.0, -4.361, 1.799], [-1.259, -2.18, 1.799], [-3.777, -2.18, 1.799], [1.259, -7.995, 2.313], [0.0, -5.814, 2.313], [-1.259, -3.634, 2.313], [-1.259, -7.995, 2.313], [-2.518, -5.814, 2.313], [-3.777, -3.634, 2.313], [0.0, -1.454, 2.313], [-2.518, -1.454, 2.313], [1.258, -7.993, 3.856], [0.002, -5.817, 3.852], [-1.257, -3.631, 3.857], [-1.263, -7.995, 3.851], [-2.514, -5.812, 3.852], [-3.779, -3.64, 3.852], [-0.004, -1.455, 3.848], [-2.519, -1.458, 3.85], [1.26, -5.093, 4.368], [-3.778, -0.731, 4.361], [-2.521, -7.262, 4.362], [-1.263, -0.729, 4.363], [-0.001, -7.268, 4.363], [-2.523, -2.911, 4.366], [-1.254, -5.087, 4.364], [0.005, -2.906, 4.367], [-3.789, -0.725, 5.901], [-1.268, -0.733, 5.905], [-2.53, -7.262, 5.909], [-0.009, -7.269, 5.91], [1.255, -5.091, 5.92], [-1.262, -5.09, 5.913], [-0.005, -2.905, 5.918], [-2.522, -2.908, 5.921], [2.506, -8.719, 6.4], [-2.526, -0.002, 6.4], [-2.52, -4.365, 6.418], [-0.003, -4.36, 6.415], [-1.266, -6.542, 6.416], [-3.78, -2.171, 6.423], [-1.264, -2.19, 6.431], [1.248, -6.538, 6.433], [0.006, -8.714, 7.943], [2.51, -8.711, 7.942], [-2.514, -4.372, 7.987], [-0.013, -4.376, 7.986], [-1.263, -6.543, 7.999], [-3.771, -2.164, 8.006], [-1.257, -2.181, 8.009], [1.253, -6.54, 8.032], [-1.26, -8.009, 8.433], [1.258, -7.998, 8.444], [-0.023, -1.42, 8.469], [-2.488, -1.422, 8.475], [-0.014, -5.822, 8.498], [-1.263, -3.648, 8.488], [-2.514, -5.82, 8.496], [-3.782, -3.639, 8.502], [0.006, -4.509, 10.315], [-2.532, -4.508, 10.316], [-3.773, -1.811, 10.356], [-1.253, -0.327, 10.356], [-1.263, -7.174, 10.6], [-1.258, -2.597, 11.733], [1.258, -6.481, 12.43], [-1.261, -4.893, 12.761], [-0.009, -0.516, 12.754], [-2.512, -0.516, 12.757], [-3.778, -3.333, 13.125], [-1.264, -7.251, 13.904], [-1.262, -2.496, 14.863], [-0.004, -5.287, 15.136], [-2.524, -5.287, 15.137], [-3.782, -0.898, 15.116], [1.254, -8.037, 15.41], [-3.782, -3.274, 16.302], [-1.263, -7.227, 17.197], [-2.527, -1.26, 17.468], [-0.003, -1.26, 17.467], [1.253, -5.647, 17.487], [-1.264, -4.046, 17.744], [1.254, -8.02, 18.699]]}, "structure_relaxed_in_r2scan": {"lattice_angstrom": [[-5.035, 0.0, 0.0], [2.518, -8.722, 0.0], [-1.254, -1.414, 32.685]], "species": ["Hf", "Mo", "Mo", "Mo", "Hf", "Mo", "Hf", "Mo", "Hf", "Mo", "Mo", "C", "C", "C", "C", "C", "C", "C", "C", "C", "C", "C", "C", "C", "C", "C", "C", "C", "C", "C", "C", "C", "C", "C", "C", "C", "C", "C", "C", "C", "C", "C", "C", "C", "C", "C", "C", "C", "C", "C", "C", "C", "C", "C", "C", "C", "C", "C", "C", "C", "C", "C", "C", "C", "C", "C", "C", "C", "C", "C", "C", "C", "C", "C", "C", "C", "C", "C", "C", "C", "C", "C", "C", "C", "C", "C", "C", "C", "C", "C", "C", "C", "C", "C", "C", "C", "C", "C", "C", "C", "C", "C", "C", "C", "C", "C", "C", "C", "C", "C", "C", "C", "C", "C", "C", "C", "C", "C", "C", "C", "C", "C", "C", "C", "C", "C", "C", "C", "C", "C", "C", "C", "C", "C", "C", "C", "C", "C", "C", "C", "C", "C", "C", "C", "C", "C", "C", "C", "C", "C", "C", "C", "C", "C", "C", "Mo", "Mo", "Hf", "Mo", "Hf", "Mo", "Hf", "Mo", "Mo", "Mo", "Hf", "Mo", "Hf", "Mo", "Mo", "Mo", "Hf", "Mo", "Hf", "Mo", "Mo", "Mo", "Hf", "Mo"], "cartesian_positions_angstrom": [[-2.52, -1.774, -13.13], [-1.261, -4.615, -12.764], [1.251, -4.604, -12.766], [0.005, -0.218, -12.777], [0.0, -7.365, -12.456], [-0.006, -2.503, -11.739], [-2.523, -6.654, -10.598], [-0.012, -4.782, -10.395], [-2.528, -3.296, -10.338], [-3.756, -0.572, -10.362], [-1.285, -0.574, -10.36], [-2.519, -1.447, -8.5], [-0.002, -1.442, -8.48], [1.258, -7.985, -8.496], [-1.274, -7.986, -8.494], [-3.818, -3.671, -8.468], [-1.231, -3.671, -8.469], [-2.527, -5.796, -8.453], [-0.009, -5.804, -8.446], [-0.008, -7.264, -8.047], [-0.008, -2.906, -8.01], [-2.524, -2.919, -8.012], [-2.525, -7.266, -7.993], [-1.253, -0.715, -7.989], [-3.785, -0.716, -7.99], [1.248, -5.098, -7.945], [-1.268, -5.097, -7.944], [-0.003, -7.273, -6.437], [0.0, -2.902, -6.426], [-2.519, -2.913, -6.426], [-2.519, -7.269, -6.414], [-1.26, -0.73, -6.419], [-3.772, -0.726, -6.42], [-1.264, -5.094, -6.395], [1.253, -5.089, -6.397], [-1.258, -2.182, -5.922], [-1.259, -6.549, -5.91], [-3.779, -2.179, -5.919], [0.003, -8.722, -5.916], [-2.523, -4.365, -5.904], [0.001, -0.001, -5.913], [1.254, -6.546, -5.918], [-0.006, -4.358, -5.908], [-1.259, -6.546, -4.363], [-1.261, -2.181, -4.368], [-2.519, -4.359, -4.363], [0.001, -4.357, -4.366], [-0.003, -0.005, -4.36], [1.259, -6.541, -4.37], [-3.776, -2.18, -4.363], [0.003, -8.722, -4.364], [-0.002, -1.457, -3.856], [1.259, -7.992, -3.857], [0.0, -5.813, -3.855], [-2.517, -1.454, -3.856], [-1.259, -8.0, -3.858], [-2.518, -5.812, -3.854], [-3.776, -3.634, -3.855], [-1.26, -3.635, -3.856], [0.0, -1.454, -2.313], [1.259, -7.995, -2.313], [0.0, -5.814, -2.313], [-2.518, -1.454, -2.313], [-1.259, -7.995, -2.313], [-2.518, -5.814, -2.313], [-3.777, -3.634, -2.313], [-1.259, -3.634, -2.313], [-3.777, -0.727, -1.799], [-2.518, -7.268, -1.799], [1.259, -5.088, -1.799], [-1.259, -0.727, -1.799], [0.0, -7.268, -1.799], [-1.259, -5.088, -1.799], [-2.518, -2.907, -1.799], [0.0, -2.907, -1.799], [-3.777, -0.727, -0.257], [-2.518, -7.268, -0.257], [1.259, -5.088, -0.257], [-1.259, -0.727, -0.257], [0.0, -7.268, -0.257], [-1.259, -5.088, -0.257], [-2.518, -2.907, -0.257], [0.0, -2.907, -0.257], [-2.518, 0.0, 0.257], [-1.259, -6.541, 0.257], [-2.518, -4.361, 0.257], [0.0, 0.0, 0.257], [1.259, -6.541, 0.257], [0.0, -4.361, 0.257], [-1.259, -2.18, 0.257], [-3.777, -2.18, 0.257], [-2.518, 0.0, 1.799], [-1.259, -6.541, 1.799], [-2.518, -4.361, 1.799], [0.0, 0.0, 1.799], [1.259, -6.541, 1.799], [0.0, -4.361, 1.799], [-1.259, -2.18, 1.799], [-3.777, -2.18, 1.799], [1.259, -7.995, 2.313], [0.0, -5.814, 2.313], [-1.259, -3.634, 2.313], [-1.259, -7.995, 2.313], [-2.518, -5.814, 2.313], [-3.777, -3.634, 2.313], [0.0, -1.454, 2.313], [-2.518, -1.454, 2.313], [1.263, -7.992, 3.854], [0.0, -5.811, 3.856], [-1.259, -3.628, 3.86], [-1.255, -7.997, 3.856], [-2.513, -5.812, 3.856], [-3.776, -3.636, 3.86], [-0.001, -1.452, 3.854], [-2.516, -1.453, 3.854], [1.262, -5.091, 4.369], [-3.775, -0.732, 4.361], [-2.514, -7.265, 4.363], [-1.259, -0.726, 4.366], [0.004, -7.264, 4.365], [-2.521, -2.904, 4.373], [-1.256, -5.081, 4.366], [0.004, -2.904, 4.373], [-3.78, -0.72, 5.903], [-1.259, -0.726, 5.908], [-2.512, -7.263, 5.91], [0.004, -7.266, 5.913], [1.265, -5.092, 5.924], [-1.255, -5.089, 5.917], [0.002, -2.906, 5.929], [-2.52, -2.906, 5.927], [2.517, -8.716, 6.399], [-2.519, 0.0, 6.399], [-2.514, -4.36, 6.416], [0.006, -4.362, 6.417], [-1.254, -6.54, 6.424], [-3.775, -2.169, 6.432], [-1.26, -2.184, 6.43], [1.264, -6.544, 6.439], [-0.006, -8.707, 7.947], [2.51, -8.707, 7.947], [-2.508, -4.369, 7.988], [-0.003, -4.369, 7.989], [-1.265, -6.54, 8.002], [-3.778, -2.169, 8.018], [-1.261, -2.187, 8.016], [1.254, -6.538, 8.049], [-1.266, -8.011, 8.459], [1.251, -7.998, 8.448], [-0.038, -1.414, 8.468], [-2.484, -1.414, 8.468], [-0.012, -5.82, 8.498], [-1.256, -3.65, 8.486], [-2.517, -5.819, 8.499], [-3.774, -3.641, 8.505], [0.021, -4.512, 10.364], [-2.544, -4.514, 10.366], [-3.772, -1.791, 10.341], [-1.253, -0.306, 10.396], [-1.26, -7.154, 10.602], [-1.258, -2.585, 11.742], [1.254, -6.445, 12.459], [-1.27, -4.869, 12.781], [-0.003, -0.473, 12.766], [-2.516, -0.484, 12.769], [-3.78, -3.314, 13.132], [-1.264, -7.224, 13.95], [-1.262, -2.469, 14.887], [0.002, -5.261, 15.158], [-2.525, -5.256, 15.16], [-3.78, -0.871, 15.146], [1.255, -8.02, 15.44], [-3.777, -3.252, 16.344], [-1.255, -7.204, 17.247], [-2.521, -1.242, 17.53], [0.007, -1.247, 17.528], [1.262, -5.633, 17.542], [-1.257, -4.034, 17.801], [1.263, -8.0, 18.738]]}}, {"contact_face": "(111)", "contact_strains_percent": [-5.7, -5.7], "area_angstrom2": 22.0, "formula": "C80Hf8Mo13", "electron_barrier_eV": 4.42, "hole_barrier_eV": 0.88, "interface_energy_J_per_m2": 2.81, "k_mesh": [6, 6, 1], "largest_force_eV_per_angstrom": 0.333, "relaxation_settled": true, "thickest_mixed_layer_angstrom": 0.0, "contact_atoms": 21, "contact_atoms_over_3.6_angstrom_from_the_semiconductors": 15, "structure_from_the_learned_potential": {"lattice_angstrom": [[5.035, 0.0, 0.0], [-2.518, 4.361, 0.0], [-1.272, 2.168, 37.04]], "species": ["Mo", "Mo", "Mo", "Hf", "Mo", "Hf", "C", "C", "C", "C", "C", "C", "C", "C", "C", "C", "C", "C", "C", "C", "C", "C", "C", "C", "C", "C", "C", "C", "C", "C", "C", "C", "C", "C", "C", "C", "C", "C", "C", "C", "C", "C", "C", "C", "C", "C", "C", "C", "C", "C", "C", "C", "C", "C", "C", "C", "C", "C", "C", "C", "C", "C", "C", "C", "C", "C", "C", "C", "C", "C", "C", "C", "C", "C", "C", "C", "C", "C", "C", "C", "C", "C", "C", "C", "C", "C", "Hf", "Mo", "Hf", "Mo", "Mo", "Mo", "Hf", "Mo", "Hf", "Mo", "Mo", "Mo", "Hf", "Mo", "Hf"], "cartesian_positions_angstrom": [[-1.256, 2.184, -14.966], [-0.006, 4.348, -14.965], [-2.504, 4.349, -14.965], [1.265, 2.175, -13.334], [-1.257, 3.623, -12.465], [3.777, 0.72, -12.345], [1.258, 2.198, -10.545], [-1.263, 2.215, -10.532], [-2.488, 4.351, -10.534], [-0.031, 4.354, -10.539], [3.777, 0.728, -10.052], [1.259, 0.753, -10.046], [0.004, 2.91, -10.04], [2.51, 2.909, -10.036], [3.778, 0.728, -8.482], [1.259, 0.742, -8.476], [0.005, 2.911, -8.472], [2.517, 2.912, -8.467], [1.26, 3.635, -7.965], [0.0, 1.461, -7.968], [2.52, 1.46, -7.97], [-1.258, 3.645, -7.972], [1.263, 3.64, -6.421], [0.003, 1.459, -6.424], [-1.257, 3.64, -6.429], [2.521, 1.459, -6.425], [1.262, 2.185, -5.91], [-1.257, 2.186, -5.913], [-2.514, 4.366, -5.913], [0.002, 4.365, -5.918], [1.258, 2.186, -4.363], [0.0, 0.008, -4.368], [-1.258, 2.182, -4.369], [2.517, 0.004, -4.372], [1.259, 0.731, -3.853], [-0.003, 2.912, -3.853], [3.775, 0.73, -3.852], [2.521, 2.913, -3.855], [1.259, 0.727, -2.313], [0.0, 2.907, -2.313], [3.777, 0.727, -2.313], [2.518, 2.907, -2.313], [2.518, 1.454, -1.799], [1.259, 3.634, -1.799], [0.0, 1.454, -1.799], [-1.259, 3.634, -1.799], [2.518, 1.454, -0.257], [1.259, 3.634, -0.257], [0.0, 1.454, -0.257], [-1.259, 3.634, -0.257], [-1.259, 2.18, 0.257], [-2.518, 4.361, 0.257], [1.259, 2.18, 0.257], [0.0, 4.361, 0.257], [-1.259, 2.18, 1.799], [-2.518, 4.361, 1.799], [1.259, 2.18, 1.799], [0.0, 4.361, 1.799], [0.0, 2.907, 2.313], [1.259, 0.727, 2.313], [2.518, 2.907, 2.313], [3.777, 0.727, 2.313], [-0.003, 2.904, 3.852], [1.254, 0.724, 3.853], [2.513, 2.905, 3.856], [3.772, 0.726, 3.853], [2.513, 1.45, 4.362], [-0.003, 1.451, 4.369], [1.254, 3.635, 4.362], [-1.261, 3.632, 4.362], [2.516, 1.45, 5.908], [1.259, 3.635, 5.912], [-0.003, 1.45, 5.919], [-1.263, 3.632, 5.911], [-1.265, 2.181, 6.412], [1.263, 2.182, 6.408], [2.515, -0.002, 6.422], [-2.517, 4.355, 6.415], [3.764, 2.186, 7.982], [1.269, 2.187, 7.979], [2.517, 4.347, 7.982], [-0.0, 4.362, 7.992], [-0.001, 2.874, 8.472], [3.803, 0.739, 8.473], [1.231, 0.741, 8.469], [2.515, 2.907, 8.487], [-0.003, 4.346, 10.288], [-0.004, 1.439, 10.4], [2.516, 2.894, 11.273], [3.783, 0.717, 12.898], [-0.004, 2.881, 12.899], [1.246, 0.718, 12.901], [2.515, 2.894, 14.639], [-0.003, 4.347, 15.218], [-0.006, 1.44, 15.772], [2.511, 1.438, 17.486], [1.253, 3.619, 17.486], [-1.264, 3.618, 17.487], [-0.007, 1.438, 19.202], [2.51, 2.891, 19.753], [-0.009, 4.346, 20.337]]}, "structure_relaxed_in_r2scan": {"lattice_angstrom": [[5.035, 0.0, 0.0], [-2.518, 4.361, 0.0], [-1.266, 2.183, 37.132]], "species": ["Mo", "Mo", "Mo", "Hf", "Mo", "Hf", "C", "C", "C", "C", "C", "C", "C", "C", "C", "C", "C", "C", "C", "C", "C", "C", "C", "C", "C", "C", "C", "C", "C", "C", "C", "C", "C", "C", "C", "C", "C", "C", "C", "C", "C", "C", "C", "C", "C", "C", "C", "C", "C", "C", "C", "C", "C", "C", "C", "C", "C", "C", "C", "C", "C", "C", "C", "C", "C", "C", "C", "C", "C", "C", "C", "C", "C", "C", "C", "C", "C", "C", "C", "C", "C", "C", "C", "C", "C", "C", "Hf", "Mo", "Hf", "Mo", "Mo", "Mo", "Hf", "Mo", "Hf", "Mo", "Mo", "Mo", "Hf", "Mo", "Hf"], "cartesian_positions_angstrom": [[-1.25, 2.183, -14.956], [0.001, 4.349, -14.955], [-2.505, 4.352, -14.95], [1.266, 2.174, -13.323], [-1.259, 3.633, -12.495], [3.776, 0.726, -12.326], [1.258, 2.177, -10.538], [-1.263, 2.224, -10.532], [-2.488, 4.336, -10.531], [-0.035, 4.337, -10.534], [3.774, 0.73, -10.059], [1.257, 0.733, -10.036], [0.01, 2.898, -10.036], [2.503, 2.898, -10.033], [3.782, 0.73, -8.485], [1.264, 0.728, -8.47], [0.013, 2.904, -8.47], [2.514, 2.903, -8.47], [1.265, 3.638, -7.966], [0.008, 1.454, -7.972], [2.521, 1.454, -7.969], [-1.256, 3.628, -7.975], [1.264, 3.637, -6.416], [0.002, 1.455, -6.425], [-1.254, 3.632, -6.43], [2.525, 1.455, -6.42], [1.262, 2.179, -5.907], [-1.253, 2.183, -5.908], [-2.508, 4.363, -5.912], [0.0, 4.361, -5.914], [1.261, 2.18, -4.361], [0.0, 0.002, -4.368], [-1.257, 2.18, -4.365], [2.522, 0.002, -4.371], [1.261, 0.724, -3.854], [0.0, 2.91, -3.855], [3.779, 0.728, -3.853], [2.521, 2.91, -3.857], [1.259, 0.727, -2.313], [0.0, 2.907, -2.313], [3.777, 0.727, -2.313], [2.518, 2.907, -2.313], [2.518, 1.454, -1.799], [1.259, 3.634, -1.799], [0.0, 1.454, -1.799], [-1.259, 3.634, -1.799], [2.518, 1.454, -0.257], [1.259, 3.634, -0.257], [0.0, 1.454, -0.257], [-1.259, 3.634, -0.257], [-1.259, 2.18, 0.257], [-2.518, 4.361, 0.257], [1.259, 2.18, 0.257], [0.0, 4.361, 0.257], [-1.259, 2.18, 1.799], [-2.518, 4.361, 1.799], [1.259, 2.18, 1.799], [0.0, 4.361, 1.799], [0.0, 2.907, 2.313], [1.259, 0.727, 2.313], [2.518, 2.907, 2.313], [3.777, 0.727, 2.313], [0.004, 2.906, 3.854], [1.261, 0.726, 3.854], [2.526, 2.912, 3.858], [3.788, 0.727, 3.856], [2.523, 1.451, 4.363], [0.008, 1.457, 4.372], [1.26, 3.634, 4.364], [-1.247, 3.636, 4.372], [2.527, 1.456, 5.912], [1.27, 3.632, 5.911], [0.009, 1.452, 5.918], [-1.251, 3.632, 5.92], [-1.254, 2.181, 6.42], [1.272, 2.183, 6.416], [2.529, 0.0, 6.43], [-2.51, 4.355, 6.42], [3.773, 2.186, 7.986], [1.269, 2.184, 7.981], [2.521, 4.348, 7.984], [0.004, 4.358, 8.007], [0.005, 2.865, 8.485], [3.815, 0.746, 8.483], [1.228, 0.745, 8.482], [2.52, 2.903, 8.484], [0.003, 4.359, 10.275], [0.004, 1.45, 10.444], [2.514, 2.908, 11.27], [3.78, 0.732, 12.904], [-0.005, 2.899, 12.904], [1.25, 0.73, 12.899], [2.519, 2.904, 14.647], [-0.004, 4.36, 15.234], [-0.005, 1.454, 15.811], [2.516, 1.451, 17.54], [1.257, 3.631, 17.54], [-1.26, 3.632, 17.54], [0.002, 1.449, 19.268], [2.519, 2.903, 19.845], [-0.004, 4.359, 20.432]]}}], "notes_on_the_results": {"notes": ["the search could add or remove atoms at the chemical potentials given, as if from a reservoir, and the interface energy includes what that gained; had the two crystals been their only source, with pure elements left over, the same cells would give 3.00 J/m², or less if those elements reacted in turn"]}, "run_times": ["structure search with the learned potential PET-MAD, 4 runs (93 to 181 atoms): 562 to 936 s each on 16 vCPUs (AMD EPYC).", "r²SCAN relaxation in our DFT code, 4 runs (93 to 181 atoms): 205 to 532 s each on 16 vCPUs (AMD EPYC, Intel Xeon).", "r²SCAN single point in our DFT code (181 atoms): 457 s on 16 vCPUs (AMD EPYC).", "r²SCAN single point in our DFT code, 3 runs (93 to 179 atoms): 51 to 138 s each on 16 vCPUs (AMD EPYC, Intel Xeon)."]}